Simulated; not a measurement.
{"formula": "Au2Al2Sn", "space_group": "I4/mmm", "property": "Bader charges", "method": {"name": "r²SCAN, with Bader's analysis of the density", "program": "our DFT code", "known_error": "In our tests on over 100 crystals, our DFT code's and VASP's mean charges of an element differed by 0.01 e in the median, and by about 0.3 e at most, in perchlorates, where our DFT code's match a calculation with all the electrons."}, "notes": ["A Bader charge is not an oxidation state: in a salt it's usually smaller, and in an alloy it also counts how the atoms share the space.", "Our own script averages the atoms' charges, and gives any maximum of the density on a bond between two like atoms of a non-metal or metalloid to those atoms.", "Electrons between the atoms, as in an electride, count as an atom's unless the density has a maximum there.", "The values leave out spin–orbit coupling."], "values": {"mean_charges_e": {"Au": -2.12, "Al": 1.87, "Sn": 0.51}, "mean_basin_volumes_Å3": {"Au": 29.6, "Al": 7.4, "Sn": 23.3}}, "structure": {"cell": {"a": 4.03, "c": 11.979}, "sites": [["Au", "4e", 0, 0, 0.3824], ["Al", "4d", 0, 0.5, 0.25], ["Sn", "2a", 0, 0, 0]], "relaxed_in": "r²SCAN", "starting_structure": "a calculated one from the Alexandria database"}, "ground_state": {"method": "r²SCAN", "program": "our DFT code", "energy_above_hull_meV_per_atom": 124, "magnetic_order": "none"}, "run_times": {"this_property": ["Our DFT code, r²SCAN single point with Bader charges (5 atoms, 864 k-points): 15 s on 4 vCPUs (Intel Xeon)."]}}